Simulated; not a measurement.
{"formula": "NpCl3", "space_group": "P6_3/m", "property": "magnetic ordering temperature, exchange couplings and magnons", "method": {"name": "r²SCAN+U (U = 1 eV on Np) fit to collinear orders' energies, with a classical Monte Carlo", "program": "The DFT code and UppASD 6.0.2", "known_error": "Our tests had too few crystals with such spins to give its error."}, "notes": ["The couplings are from the energies of collinear orders, with the relaxed crystal held. 15 runs were made, in cells of up to 32 atoms. The k-meshes have 12 to 54 points. The order's distortion, which is averaged out of the structure, is left out of these runs too. It lowers the calculated order, so the model can understate that order's stability and its ordering temperature.", "The Curie–Weiss temperature is much rougher than an ordering temperature, and can have the wrong sign where couplings compete.", "With the same couplings, quantum spins S would have mean-field and Curie–Weiss temperatures (S + 1)/S times as large as these classical ones.", "With a U the couplings and magnons may still be too strong. Classical spins order too low, which can hide that in the temperature.", "The remaining notes are on the crystal's structure and ground state.", "The ground state's moments on neptunium are the spins alone, without the orbital moments that spin–orbit coupling brings. The real moments on neptunium, and their order, may be quite different, or they may vanish.", "With spin–orbit coupling a gap in r²SCAN+U is usually too narrow, so it needn't be nearer the real one than the gap without.", "r²SCAN+U can choose the wrong magnetic order, or give one to a crystal that really has none."], "caution": "Some of these results are doubtful; see the notes after them.", "values": {"curie_temperature_K": null}, "structure": {"cell": {"a": 7.478, "c": 4.302}, "sites": [["Np", "2c", "1/3", "2/3", 0.25], ["Cl", "6h", 0.3894, 0.0853, 0.25]], "relaxed_in": "r²SCAN+U (U = 1 eV on Np)", "starting_structure": "a measured one from the Crystallography Open Database"}, "measured": ["Measurements find no magnetic order, down to 2.7 K, from the magnetic susceptibility (Jones et al., The Journal of Chemical Physics, 1974)."], "ground_state": {"method": "r²SCAN+U", "program": "dft", "energy_above_hull_meV_per_atom": 0, "magnetic_order": "ferromagnetic"}, "notes_on_the_results": {"notes": ["Because of the f moments of Np, none of the figures below is given as a value.", "They are fitted to E = −Σ J e·e over pairs of unit vectors, so a positive J favours parallel spins. There are 6 couplings, out to 8.6 Å, which take in those of longer bonds. The fit misses the energies by 0.00 meV per spin, where those energies span 3.3 meV per spin. The spins are Np 4.0 μB, by the orders' net moments. Spin–orbit coupling is left out, and the functional describes the f moments of Np badly, so what follows may be far from the truth.", "The chief couplings in meV, each with the first atom's number of such neighbours: Np–Np −0.21 (2 at 4.30 Å), +0.53 (6 at 4.82 Å), 0.00 (6 at 7.48 Å), +0.01 (6 at 7.76 Å), 0.00 (2 at 8.60 Å), 0.00 (12 at 8.63 Å).", "All of one atom's couplings add up to: Np +2.82 meV.", "In the model this order is stable against every small turn, so no spiral, canting or other order lies lower.", "In a classical Monte Carlo (UppASD) it orders at 7.7 K, against 11 K in mean field. The Curie–Weiss temperature is +11 K.", "Magnons, by UppASD's linear spin-wave theory without anisotropy: their band is 3.3 meV wide, and the stiffness D of ħω = Dq² is 5.2 meV Å², the geometric mean of three principal values that run from 2.6 to 7.4. That is an exchange stiffness A of 0.08 pJ/m.", "The remaining notes are on the crystal's structure and ground state.", "An order of the f orbitals shifts atoms by up to 0.01 Å, which is averaged out in the structure that is given."]}, "run_times": {"this_property": ["r²SCAN+U single point, 8 runs (spin-polarised): from 48 s (8 atoms, 54 k-points) to 1.8 min (16 atoms, 24 k-points) on 4 vCPUs (AMD EPYC), summing to 10 min.", "r²SCAN+U single point, 7 runs (spin-polarised): from 35 s (16 atoms, 24 k-points) to 2.1 min (32 atoms, 12 k-points) on 16 vCPUs (AMD EPYC), summing to 10 min.", "UppASD, classical Heisenberg Monte Carlo temperature scan with the model's ground state and spin waves (2 spins and 34 couplings per cell, supercells of some thousands of spins): 20 s on 16 vCPUs (AMD EPYC).", "Together these used 3.4 vCPU-hours."]}}